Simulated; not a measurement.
{"formula": "Ag3NbTe4", "space_group": "P-43m", "property": "phonon spectrum", "method": {"name": "harmonic phonons by finite displacements in r²SCAN+rVV10", "program": "The DFT code for the forces and phonopy 4.13 for the interpolation, with our own scripts for the force constants and sums", "known_error": "In our tests of r²SCAN on insulators without moments, the highest optical frequency at Γ, without any longitudinal shift, was typically 1.3% from the measured one (91 crystals) and the entropy at 298 K 1.2% (62), with nine in ten within about 6 and 4%, but one soft polar mode was 30% too low."}, "notes": ["The force constants are from frozen waves at 4 distinct wavevectors, on a superlattice that is at least 12 Å across.", "The LO–TO splitting is from Born charges and ε∞ found by perturbation theory with r²SCAN.", "The optical frequencies at Γ are without the shift of the longitudinal modes.", "The sums over the modes are given whether or not the crystal survives to each temperature, and leave out anharmonicity and thermal expansion.", "An instability between the calculated wavevectors could be missed, as could a weak one to a uniform strain.", "The Debye temperature is that of a Debye spectrum with the same mean frequency, and can lie far from the usual one, which rests on the sound waves.", "The dispersion's lines are in the reciprocal axes of the conventional cell, and run from Γ up to the wave that doubles the primitive cell. A point with * is interpolated, which is least sure for the lowest branches, and can make a real mode imaginary. At ζ = 0 the longitudinal modes have their shift for that direction.", "The values leave out spin–orbit coupling.", "The remaining notes are on the crystal's structure and ground state.", "r²SCAN+rVV10 puts Cu's and Ag's filled d levels too high, so such a compound's gap is typically 0.6 to 1.1 eV too narrow, and can close."], "structure": {"cell": {"a": 6.336}, "sites": [["Ag", "3c", 0, 0.5, 0.5], ["Nb", "1b", 0.5, 0.5, 0.5], ["Te", "4e", 0.2533, 0.2533, 0.2533]], "relaxed_in": "r²SCAN+rVV10", "starting_structure": "a calculated one, made by putting other elements into a structure from the Materials Project or the Crystallography Open Database and relaxing it with the learned potential PET-OMat"}, "values": {"has_imaginary_modes": false, "highest_frequency_cm-1": 240, "optical_frequencies_at_gamma_cm-1": [36, 36, 36, 83, 83, 83, 116, 116, 116, 134, 134, 150, 150, 150, 153, 153, 153, 160, 234, 234, 234], "highest_longitudinal_frequency_at_gamma_cm-1": 236, "frequencies_at_zone_boundary_cm-1": {"X": [18, 18, 38, 38, 42, 49, 81, 83, 83, 112, 115, 115, 131, 139, 145, 150, 150, 152, 154, 154, 167, 234, 234, 234], "M": [18, 34, 38, 38, 52, 52, 66, 84, 91, 111, 111, 116, 137, 141, 141, 149, 151, 151, 154, 155, 169, 235, 235, 237], "R": [22, 22, 22, 54, 54, 54, 64, 64, 107, 113, 113, 113, 143, 143, 143, 150, 150, 150, 153, 153, 171, 240, 240, 240]}, "dispersion_cm-1": {"(ζ, 0, 0)": {"ζ = 0": [0, 0, 0, 36, 36, 36, 83, 83, 85, 116, 116, 117, 134, 134, 151, 151, 151, 153, 153, 153, 160, 234, 234, 236], "ζ = 1/8*": [7, 7, 17, 36, 36, 37, 83, 83, 85, 116, 116, 116, 133, 134, 150, 150, 151, 151, 153, 153, 161, 234, 234, 235], "ζ = 1/4*": [13, 13, 33, 37, 37, 39, 83, 83, 85, 114, 116, 116, 132, 136, 149, 150, 150, 151, 154, 154, 164, 234, 234, 235], "ζ = 3/8*": [17, 17, 37, 37, 41, 45, 83, 83, 83, 112, 116, 116, 131, 138, 146, 150, 150, 152, 154, 154, 166, 234, 234, 234], "ζ = 1/2": [18, 18, 38, 38, 42, 49, 81, 83, 83, 112, 115, 115, 131, 139, 145, 150, 150, 152, 154, 154, 167, 234, 234, 234]}, "(ζ, ζ, 0)": {"ζ = 0": [0, 0, 0, 36, 36, 36, 83, 83, 85, 116, 116, 117, 134, 134, 151, 151, 151, 153, 153, 153, 160, 234, 234, 236], "ζ = 1/8*": [11, 14, 22, 36, 37, 38, 82, 83, 86, 115, 116, 116, 133, 135, 150, 150, 151, 151, 153, 153, 162, 234, 234, 235], "ζ = 1/4*": [21, 25, 35, 36, 39, 43, 78, 84, 88, 112, 114, 116, 134, 137, 146, 150, 151, 151, 154, 154, 166, 234, 235, 235], "ζ = 3/8*": [23, 29, 37, 40, 46, 49, 71, 84, 90, 111, 112, 116, 136, 140, 142, 149, 151, 151, 154, 155, 168, 235, 235, 237], "ζ = 1/2": [18, 34, 38, 38, 52, 52, 66, 84, 91, 111, 111, 116, 137, 141, 141, 149, 151, 151, 154, 155, 169, 235, 235, 237]}, "(ζ, ζ, ζ)": {"ζ = 0": [0, 0, 0, 36, 36, 36, 83, 83, 85, 116, 116, 117, 134, 134, 151, 151, 151, 153, 153, 153, 160, 234, 234, 236], "ζ = 1/8*": [16, 16, 26, 35, 38, 38, 82, 82, 87, 114, 114, 117, 134, 134, 149, 150, 150, 150, 154, 154, 163, 234, 234, 235], "ζ = 1/4*": [26, 26, 32, 42, 42, 44, 78, 78, 93, 112, 112, 117, 137, 137, 145, 150, 150, 150, 154, 154, 168, 235, 236, 236], "ζ = 3/8*": [26, 26, 26, 48, 48, 52, 70, 70, 101, 112, 112, 115, 141, 141, 143, 150, 150, 150, 153, 153, 170, 238, 238, 238], "ζ = 1/2": [22, 22, 22, 54, 54, 54, 64, 64, 107, 113, 113, 113, 143, 143, 143, 150, 150, 150, 153, 153, 171, 240, 240, 240]}}, "density_of_states": {"bin_width_cm-1": 20, "percent_of_modes": [2, 15, 8, 5, 7, 13, 7, 27, 4, 0, 0, 12]}, "mean_frequency_cm-1": 119, "mean_frequency_by_element_cm-1": {"Ag": 99, "Nb": 193, "Te": 115}, "debye_temperature_of_the_mean_frequency_K": 228, "widest_gap_cm-1": 63, "branch_groups": [{"branches": 6, "range_cm-1": [0, 54], "kinetic_energy_percent": {"Te": 50, "Ag": 46}}, {"branches": 6, "range_cm-1": [64, 117], "kinetic_energy_percent": {"Ag": 50, "Te": 41}}, {"branches": 9, "range_cm-1": [131, 171], "kinetic_energy_percent": {"Te": 64, "Ag": 35}}, {"branches": 3, "range_cm-1": [234, 240], "kinetic_energy_percent": {"Nb": 71, "Te": 26}}], "zero_point_energy_meV_per_atom": 22.1, "vibrational_free_energy_meV_per_atom": {"50 K": 20, "100 K": 13, "200 K": -16, "298 K": -57, "600 K": -225, "1000 K": -507}, "vibrational_entropy_J_per_K_mol_atoms": {"50 K": 9.1, "100 K": 19.9, "200 K": 34.7, "298 K": 44.2, "600 K": 61.3, "1000 K": 74.0}, "isochoric_heat_capacity_J_per_K_mol_atoms": {"50 K": 11.7, "100 K": 19.1, "200 K": 23.1, "298 K": 24.1, "600 K": 24.7, "1000 K": 24.9}, "isochoric_specific_heat_at_298_K_J_per_g_K": 0.208, "mean_on_site_force_constant_N_per_m": {"Ag": 78, "Nb": 230, "Te": 125}, "rms_displacement_along_one_axis_at_298_K_Å": {"Ag": 0.162, "Nb": 0.11, "Te": 0.14}, "rms_displacement_along_one_axis_at_0_K_Å": {"Ag": 0.049, "Nb": 0.038, "Te": 0.043}}, "ground_state": {"method": "r²SCAN+rVV10", "program": "dft", "energy_above_hull_meV_per_atom": 9, "magnetic_order": "none"}, "notes_on_the_results": {"notes": ["The zone's boundary is listed only where a wave doubles the cell. The softest mode there has 54% of its kinetic energy on Te and 38% on Ag, and moves the atoms mostly across the wavevector. Ag moves furthest."]}, "run_times": {"this_property": ["r²SCAN+rVV10 single point (8 atoms, 128 k-points): 14 s on 4 vCPUs (AMD EPYC).", "r²SCAN+rVV10 single point, 15 runs: from 7 s (8 atoms, 128 k-points) to 28 s (16 atoms, 64 k-points) on 16 vCPUs (AMD EPYC), summing to 5.0 min.", "r²SCAN DFPT permittivity and Born charges with their ground state (8 atoms, 54 k-points, further k-points of its own for the field's response): 31 s on 4 vCPUs (AMD EPYC).", "phonopy, phonon spectrum and thermal properties from given force constants (8 atoms): 2 s on 4 vCPUs (AMD EPYC).", "phonopy, phonon density of states from given force constants (8 atoms): 2 s on 4 vCPUs (AMD EPYC).", "phonopy, phonon dispersion from given force constants (8 atoms): 1 s on 4 vCPUs (AMD EPYC).", "Together these used 83 vCPU-minutes."]}}